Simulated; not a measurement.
{"formula": "AgCuInF6", "space_group": "C2/c", "property": "surface energy and band edges", "of": {"face": "(0 0 1)", "termination": "half a plane of Ag, with F at 1.30 Å beneath it as cut"}, "method": {"name": "r²SCAN on a slab, with HSE06 for the band edges that are marked so", "program": "dft", "known_error": "Magnets with a gap are untested, and on ten faces of other crystals ionisation energies were on average 0.8 eV too low in r²SCAN and 0.4 eV off in HSE06, and up to 1.7 and 1.1 too low."}, "notes": ["The slab was started in the crystal's magnetic order, and no other was tried at the face.", "The moments are sizes, for each element's outermost atoms, however deep those lie. Each is within a sphere whose radius is about 0.4 of its atom's shortest bond, so a change in that bond at the face changes the value by that alone.", "The cut leaves half of one plane on each side, and a face that ends in a whole plane can have very different values.", "The cut breaks 11.4 Ag–F (2.34 to 2.53 Å) bonds per nm², for the two new faces together.", "The slab's atoms weren't shaken in DFT, so any distortion that orders the orbitals at the face may have been missed. In our tests with a U on six faces whose ions have a choice of orbitals, shaking lowered two surface energies, by 12 and 23%.", "The slab is bare and stoichiometric. A learned potential (PET-OMat) chose its cut and starting positions, from which r²SCAN relaxed it, with its middle held. A reconstruction may have been missed.", "The remaining notes are on the crystal's structure and ground state.", "r²SCAN can choose the wrong magnetic order, or give one to a crystal that really has none."], "caution": "The crystal's structure or ground state is in some doubt; see the notes after the results.", "structure": {"cell": {"a": 5.674, "b": 9.243, "c": 10.074, "beta": 91.24}, "sites": [["Ag", "4a", 0, 0, 0], ["Cu", "4e", 0, 0.3323, 0.25], ["In", "4e", 0, 0.6704, 0.25], ["F", "8f", 0.1309, 0.4891, 0.3553], ["F", "8f", 0.1669, 0.1817, 0.8705], ["F", "8f", 0.1756, 0.1869, 0.3488]], "relaxed_in": "r²SCAN", "starting_structure": "a calculated one from the Alexandria database", "slab": {"atoms": 108, "thickness_A": 30.2, "surface_cell": {"a": 5.67, "b": 9.24, "gamma": 90.0}}}, "values": {"surface_energy_J_per_m2": 0.28, "ionisation_energy_eV": 6.21, "electron_affinity_eV": 5.27, "ionisation_energy_hse06_eV": 7.26, "electron_affinity_hse06_eV": 3.9, "gap_at_face_eV": 0.94, "tensile_surface_stress_averaged_over_directions_N_per_m": -0.3, "outer_atoms_move_out_from_slab_middle_A": {"Ag": -0.5}, "moment_within_spheres_of_topmost_atoms_μB": {"Cu": 0.77}, "their_moment_within_spheres_in_the_crystal_μB": {"Cu": 0.76}}, "ground_state": {"method": "r²SCAN", "program": "dft", "energy_above_hull_meV_per_atom": 49, "magnetic_order": "antiferromagnetic", "kind_of_order_is_decided_in_this_method": false}, "notes_on_the_results": {"notes": ["The remaining notes are on the crystal's structure and ground state.", "The crystal's relaxation began in space group P-31c with 18 atoms in the primitive cell, and didn't keep that symmetry.", "The magnetic order is undecided, since the lowest states are too close to rank with confidence.", "The gap depends on the order: in r²SCAN and on the same k-points, another state, with a net moment of 1.0 μB per formula unit, has a gap that is 0.08 eV narrower.", "Against the structure on which the magnetic orders were first compared, the lowest one's relaxation strains the crystal by up to 3.9% and shifts atoms by up to 0.16 Å.", "Without a U, the gap in r²SCAN of a compound with moments on an open d shell can be several times too narrow."]}, "run_times": {"this_property": ["The learned potential PET-OMat, first guess at the structure, which DFT may not use (36 atoms): 10 s on 4 vCPUs (AMD EPYC).", "The learned potential PET-OMat, screening and relaxations of candidate slabs, 6 runs: from 9 s (at most 96 atoms) to 14 min (at most 193 atoms, 11 faces) on 16 vCPUs (AMD EPYC), summing to 27 min.", "r²SCAN relaxation in a fixed cell, 5 runs (spin-polarised, cell with vacuum): from 2.0 min (72 atoms, 12 k-points, 5 steps) to 12 min (108 atoms, 6 k-points, 12 steps) on 16 vCPUs (AMD EPYC), summing to 35 min.", "r²SCAN relaxation in a fixed cell, 2 runs (180 atoms, spin-polarised, cell with vacuum, 5 steps): 9.1 min (9 k-points) and 16 min (16 k-points) on 32 vCPUs.", "r²SCAN single point, 11 runs (spin-polarised): from 43 s (72 atoms, 6 k-points, cell with vacuum) to 5.7 min (36 atoms, 420 k-points) on 16 vCPUs (AMD EPYC), summing to 28 min.", "r²SCAN single point (180 atoms, 30 k-points, spin-polarised, cell with vacuum): 21 min on 32 vCPUs (Intel Xeon).", "r²SCAN single point with band energies, 2 runs (spin-polarised): 17 s (18 atoms, 75 k-points, bands at 1 k-point) and 8.3 min (108 atoms, 20 k-points, bands at 22 k-points, cell with vacuum) on 16 vCPUs (AMD EPYC).", "r²SCAN single point with band energies (18 atoms, 30 k-points, bands at 1 k-point, spin-polarised): 28 s on 4 vCPUs (AMD EPYC).", "r²SCAN single point with band energies (180 atoms, 30 k-points, bands at 14 k-points, spin-polarised, cell with vacuum): 30 min on 32 vCPUs (Intel Xeon).", "HSE06 single point with band energies (18 atoms, 30 k-points, bands at 2 k-points, spin-polarised): 58 s on 16 vCPUs (AMD EPYC).", "HSE06 single point, 2 runs (spin-polarised, cell with vacuum): 9.6 min (72 atoms, 6 k-points) and 19 min (108 atoms, 4 k-points) on 16 vCPUs.", "Together these used 75 vCPU-hours.", "These runs were for 4 cuts of its faces together."]}}